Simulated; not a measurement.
{"property": "migration barrier of a dopant or an impurity", "host": "Au", "host_structure": "fcc", "guest": "Re", "defect": "Re on a site of Au, paired with a vacancy of Au", "definition": "The highest point of the lowest path that was found on which the guest can travel without end in at least one direction, counted from the defect's lowest form (a form is a relaxed local minimum). As for diffusion in equilibrium, the path needn't pass through that form, though a guest that starts there has to get out of it first. Only paths on which the vacancy stays within 4.2 Å of the guest's site count, so the path has any way that the vacancy needs round the guest as well as their exchange. It leaves out the energy to form the vacancy.", "method": "Plane-wave PAW DFT in our DFT code, on the host's r²SCAN lattice, with the supercell fixed and all atoms free. Forms were relaxed from many starts and joined by climbing-image elastic bands, in r²SCAN at 420 eV, in 108 sites with 2×2×2 k-points. In all it took 8 relaxations and 7 bands in r²SCAN. r²SCAN's barrier is from single points on the deciding structures, at 520 eV with 4×4×4 k-points. The moments were free, from one start in which none was reversed. There is no zero-point, thermal, spin–orbit or added dispersion term.", "known_errors": "r²SCAN missed 10 measured activation energies of solutes in Cu and Al by 0.23 eV on average (at worst 0.56 too low). No other host was checked. The search can miss a lower form or path. A second one, with other random starts and twice the effort, moved 3 of 97 barriers by over 0.1 eV. VASP, on the same structures, came within 0.02 eV of 18 r²SCAN barriers of closed-shell defects in hosts with a gap, on average, and 0.11 at worst.", "migration_barrier_eV": {"r2SCAN": 1.21}, "r2SCAN_barrier_is_for_travel": "in all three dimensions", "highest_hop_in_which_the_guest_moves": {"top_over_the_lowest_form_eV": {"r2SCAN": 1.21}, "top_over_its_own_lower_end_in_r2SCAN_as_relaxed_eV": 1.12}, "diffusion_by_thermal_vacancies": {"about": "The activation energy is the formation energy, less the binding (positive if they attract), plus the migration barrier, all in r²SCAN.", "r2SCAN_vacancy_formation_eV": 0.46, "r2SCAN_binding_of_the_lowest_pair_eV": 0.08, "r2SCAN_activation_energy_eV": 1.59}, "directions": {"about": "These are r²SCAN's as relaxed, and those by extent count from form A. Directions and planes are in the conventional cell, and stand for their equivalents, which together may span more dimensions than one path does. All but the lowest had a lighter search, and so are upper bounds.", "r2SCAN_barriers_by_extent_of_travel_eV": {"in all three dimensions": 1.3}}, "path": {"about": "Structures and energies here are r²SCAN's as relaxed, before the final single points, and energies count from form A. A letter stands for all of a form's copies by symmetry, and a hop may be taken either way. Up to five of the lowest forms are listed, with those on the path. Other atoms than those named may lie well off their sites.", "forms": {"A": {"r2SCAN_energy_eV": 0.0, "is": "Re on a site of Au, with a site of Au empty 4.1 Å from its own. Nearest to the guest are 12 Au at 2.85 to 2.89 Å."}, "B": {"r2SCAN_energy_eV": 0.18, "is": "Re on a site of Au, with a site of Au empty 2.9 Å from its own. Nearest to the guest are 11 Au at 2.81 to 2.87 Å."}}, "hops": [{"hop": 1, "between": ["B", "A"], "largest_moves": "Au by 2.9 Å", "r2SCAN_energies_along_it_eV": [0.18, 0.28, 0.5, 0.63, 0.55, 0.37, 0.11, 0.0]}, {"hop": 2, "between": ["B", "B"], "largest_moves": "Re by 3.0 Å", "r2SCAN_energies_along_it_eV": [0.18, 0.3, 0.72, 1.15, 1.3, 1.15, 0.72, 0.3, 0.18], "is_the_highest": true}], "a_sequence_of_hops_that_repeats": [1, 2, 1], "at_the_highest_saddle": "Nearest to the guest are 4 Au at 2.68 Å and 4 Au at 2.99 Å."}, "r2SCAN_as_relaxed_by_sites_in_the_supercell_eV": {"108": 1.29}, "structures": {"about": "The cells are the host's r²SCAN ones. The atoms are those within 4.5 Å of the guest, in Å from it, as r²SCAN relaxed them. The saddle needn't lie beside the lowest form.", "space_group": "Fm-3m (225)", "conventional_cell_ang": [[4.125, 0.0, 0.0], [0.0, 4.125, 0.0], [0.0, 0.0, 4.125]], "supercell_ang": [[0.0, 0.0, 12.374], [12.374, 0.0, 0.0], [0.0, 12.374, 0.0]], "lowest_form": ["Re 0.00 0.00 0.00", "Au -2.04 -2.00 0.00", "Au -2.04 0.00 2.00", "Au -2.04 2.00 0.00", "Au -2.04 0.00 -2.00", "Au 0.02 -2.02 -2.02", "Au 0.02 2.02 -2.02", "Au 0.02 -2.02 2.02", "Au 0.02 2.02 2.02", "Au 2.06 0.00 2.02", "Au 2.06 -2.02 0.00", "Au 2.06 2.02 0.00", "Au 2.06 0.00 -2.02", "Au 0.03 -4.18 0.00", "Au 0.03 0.00 4.18", "Au 0.03 4.18 0.00", "Au 0.03 0.00 -4.18", "Au 4.22 0.00 0.00"], "highest_saddle": ["Re 0.00 0.00 0.00", "Au 1.04 -1.04 2.24", "Au -1.04 1.04 -2.24", "Au 1.04 -1.04 -2.24", "Au -1.04 1.04 2.24", "Au -2.86 0.85 0.00", "Au 2.86 -0.85 0.00", "Au -0.85 2.86 0.00", "Au 0.85 -2.87 0.00", "Au 1.05 3.05 2.07", "Au 1.05 3.05 -2.07", "Au -3.05 -1.05 -2.07", "Au -3.05 -1.05 2.07", "Au -1.05 -3.05 2.07", "Au 3.05 1.05 2.07", "Au 3.05 1.05 -2.07", "Au -1.05 -3.05 -2.07", "Au 3.04 3.03 0.00", "Au -3.03 -3.04 0.00", "Au 1.06 1.06 4.21", "Au 1.06 1.06 -4.21", "Au -1.06 -1.06 4.21", "Au -1.06 -1.06 -4.21"]}, "warnings_in_any_run_including_those_set_aside": {"cutoff_below_recommended": "The cutoff of 420 eV is below the recommended 500 eV."}, "run_times": ["a stretch of the search, which is many r²SCAN relaxations and elastic bands, in our DFT code, 3 runs (107 atoms): 3,949 to 6,690 s each on 32 vCPUs (Intel Xeon).", "r²SCAN single point, at the higher cutoff and on the finer mesh, in our DFT code, 6 runs (107 atoms): 548 to 955 s each on 32 vCPUs (AMD EPYC, Intel Xeon).", "r²SCAN relaxation and single point of a cell without the pair, in our DFT code, 2 runs (107 to 108 atoms): 552 to 667 s each on 16 vCPUs (AMD EPYC).", "r²SCAN relaxation and single point of a cell without the pair, in our DFT code, 2 runs (108 atoms): 956 to 1,218 s each on 32 vCPUs (AMD EPYC, Intel Xeon)."]}